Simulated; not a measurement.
{"formula": "CaBi2", "space_group": "Cmcm", "property": "sound speeds, the Debye temperature, and rough estimates of the thermal conductivity", "method": {"name": "Christoffel's equation for sound, starting from the crystal as relaxed in r²SCAN+D4", "program": "dft", "in_general": "The elastic constants, from strained cells in the ground state's own method, give the speeds and the Debye temperature. Cahill's model gives the conductivity of a glass, and Slack's formula a rough one for the crystal, with no scattering calculated and the anharmonicity guessed from Poisson's ratio. In our test on 51 measured crystals, with r²SCAN's elastic constants, Slack's was typically off by a factor of 2.6, either way. The ground state's own program gives the stresses. Our own scripts fit the elastic constants to them, and apply the published formulas."}, "values": {"longitudinal_sound_speed_of_a_polycrystal_in_km/s": null, "shear_sound_speed_of_a_polycrystal_in_km/s": null, "Debye_mean_of_the_sound_speeds_in_km/s": null, "highest_sound_speed_in_any_direction_in_km/s": null, "lowest_sound_speed_in_any_direction_in_km/s": null, "acoustic_impedance_of_a_polycrystal_in_MRayl": null, "Debye_temperature_from_the_elastic_constants_in_K": null, "least_lattice_thermal_conductivity_at_300_K_by_Cahill's_model_in_W/(m_K)": null, "lattice_thermal_conductivity_at_300_K_by_Slack's_formula_in_W/(m_K)": null}, "structure": {"cell": {"a": 4.745, "b": 17.341, "c": 4.506}, "sites": [["Ca", "4c", 0, 0.1017, 0.25], ["Bi", "4c", 0, 0.4365, 0.25], ["Bi", "4c", 0, 0.7416, 0.25]], "relaxed_in": "r²SCAN+D4", "starting_structure": "a measured one from the Crystallography Open Database"}, "notes_on_the_results": {"notes": ["Sound, from the elastic constants by the DFT code's r²SCAN+D4: not settled. By the program dftd4, D4's coefficients change steeply with the strain, as they do at a step in that term, so the stresses give no reliable elastic constants."]}, "run_times": {"this_calculation": ["r²SCAN+D4 relaxation in a fixed cell for the elastic constants, 7 runs (6 atoms, 2,940 k-points): from 66 s (5 steps) to 3.0 min (8 steps) on 16 vCPUs (AMD EPYC), summing to 15 min.", "r²SCAN+D4 single point for the elastic constants (6 atoms, 2,940 k-points): 13 s on 16 vCPUs (AMD EPYC).", "dftd4, D4 dispersion coefficients under strain (6 atoms): 1 s on 4 vCPUs (Intel Xeon).", "Together these used 4.1 vCPU-hours."]}}